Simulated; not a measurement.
{"formula": "Rh2NiGa", "space_group": "Fm-3m", "property": "plasma frequency and Fermi velocity", "method": {"name": "r²SCAN", "program": "The DFT code and BoltzTraP2 26.3.1", "known_error": "In our tests on 28 metals, its plasma frequencies missed the measured ones by 13% in the median and were mostly too high, most of all in the magnets Fe and FeSn, at 1.7 and 2.6 times the measured."}, "notes": ["BoltzTraP2 interpolated the bands from 145 irreducible k-points. The sums over the Fermi surface are at 300 K, without spin–orbit coupling. The plasma frequency is Drude's, unscreened. All electrons are taken to have one mean free path λ, which isn't calculated. Correlations that make electrons heavier are left out.", "These are the figures of the magnetic order that is given, and can change much with that order.", "The remaining notes are on the crystal's structure and ground state.", "r²SCAN can give a metal moments that are too large, or that the real one lacks, and can choose the wrong order."], "values": {"plasma_frequency_eV": 4.65, "rms_fermi_velocity_1e5_m_per_s": 3.44, "resistivity_times_mean_free_path_1e-16_ohm_m2": 11.9, "spin_polarisation_of_current_percent": 55}, "structure": {"cell": {"a": 5.923}, "sites": [["Rh", "8c", 0.25, 0.25, 0.25], ["Ni", "4a", 0, 0, 0], ["Ga", "4b", 0.5, 0.5, 0.5]], "relaxed_in": "r²SCAN", "starting_structure": "a calculated one from the Open Quantum Materials Database"}, "ground_state": {"method": "r²SCAN", "program": "dft", "energy_above_hull_meV_per_atom": 0, "magnetic_order": "ferromagnetic"}, "notes_on_the_results": {"notes": ["The mean plasma frequency is 4.10 eV for the majority spin and 2.20 eV for the minority spin, which add in squares. In these sums the two spins have 0.08 and 0.83 states per eV and atom, with root-mean-square velocities of 10.5 and 1.70 × 10⁵ m/s. With one relaxation time, the current's spin polarisation is 55%, in favour of the majority spin."]}, "run_times": {"this_property": ["r²SCAN single point with band energies, 3 runs (4 atoms, 16×16×16 k-mesh, spin-polarised): from 15 s (bands at 56 k-points) to 19 s (bands at 320 k-points) on 4 vCPUs (AMD EPYC), summing to 51 s.", "BoltzTraP2, band interpolation and Boltzmann transport, 2 runs (4 atoms, 11 bands): 16 s (56 irreducible k-points) and 16 s (145 irreducible k-points) on 4 vCPUs (AMD EPYC).", "Together these used 5.5 vCPU-minutes."]}}